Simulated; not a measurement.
{"formula": "CaMnMo2O8", "space_group": "I-4m2", "property": "altermagnetism and spin splitting", "method": {"name": "r²SCAN+U (U = 1.7 eV on Mn and 2.7 eV on Mo)", "program": "dft", "known_error": "Its classing of a given order agreed with a second analysis for all 137 antiferromagnets in our tests, so it is as sure as the calculated order and structure."}, "notes": ["In the calculated order, spins are opposed in all of the Mn–Mn pairs at 6.04 Å and in none at 6.59 Å. The real crystal's pattern can be another.", "The remaining notes are on the crystal's structure and ground state.", "In our tests on oxides of divalent Mn or Ni, the gap in r²SCAN with a U was mostly too narrow, by up to 1.8 eV.", "r²SCAN+U can choose the wrong magnetic order, or give one to a crystal that really has none."], "structure": {"cell": {"a": 7.15, "c": 6.593}, "sites": [["Ca", "2a", 0, 0, 0], ["Mn", "2c", 0, 0.5, 0.25], ["Mo", "2b", 0, 0, 0.5], ["Mo", "2d", 0, 0.5, 0.75], ["O", "8i", 0.1978, 0, 0.6625], ["O", "8i", 0.3074, 0, 0.0839]], "relaxed_in": "r²SCAN+U (U = 1.7 eV on Mn and 2.7 eV on Mo)", "starting_structure": "a calculated one from the Alexandria database"}, "values": {"is_altermagnet": false, "largest_spin_moment_within_a_sphere_μB": 4.36}, "ground_state": {"method": "r²SCAN+U", "program": "dft", "energy_above_hull_meV_per_atom": 82, "magnetic_order": "antiferromagnetic"}, "notes_on_the_results": {"notes": ["It isn't an altermagnet, since a translation takes one spin's atoms to the other's, which makes the two spins' bands the same at every k-point. None of the orders that were searched is one."]}}